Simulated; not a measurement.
{"formula": "CuSbS2", "space_group": "Pnma", "property": "the gap and the moments in a hybrid functional", "method": {"name": "a hybrid functional, starting from the crystal as relaxed in r²SCAN+rVV10", "program": "dft", "settings": {"hybrid": "r2SCANh"}, "run_in": "r²SCANh", "as_run": ["The DFT code calculated the crystal as relaxed in r²SCAN+rVV10, with no atom moved, in r²SCANh, which has 10% exact exchange at every range, with the rest of exchange and correlation from r²SCAN."], "in_general": "Bands and any moments are made self-consistent in the hybrid from the ground state's magnetic order, with atoms held and without spin–orbit coupling. The less a crystal screens, the more exact exchange it needs. In our tests against 125 nonmagnetic solids' measured gaps, HSE06 was mostly nearer where PBE0 gave under 5 eV, which averaged 0.5 too wide. PBE0 was nearer above. Beyond 6.5 eV both fell short. The DFT code gives the levels and the moments, and our own scripts find the band edges among them."}, "notes": ["The DFT code calculated the crystal as relaxed in r²SCAN+rVV10, with no atom moved, in r²SCANh, which has 10% exact exchange at every range, with the rest of exchange and correlation from r²SCAN."], "values": {"band_gap_by_r²SCANh_in_eV": 1.58}, "structure": {"cell": {"a": 6.045, "b": 3.772, "c": 14.409}, "sites": [["Cu", "4c", 0.2458, 0.25, 0.1736], ["Sb", "4c", 0.2738, 0.25, 0.9364], ["S", "4c", 0.1216, 0.25, 0.3224], ["S", "4c", 0.378, 0.25, 0.5986]], "relaxed_in": "r²SCAN+rVV10", "starting_structure": "a measured one from the Crystallography Open Database"}, "notes_on_the_results": {"notes": ["Band gap (r²SCANh): 1.58 eV, indirect, from Γ to a point near k = (0.49, 0.47, 0.47). The least direct gap is 1.62 eV, at a point near k = (0.13, 0, 0). r²SCAN+rVV10's own gap is 0.98 eV, and its least direct gap is 1.04 eV. Here k is in the reciprocal axes of the conventional cell."]}, "run_times": {"this_calculation": ["r²SCANh single point with band energies (16 atoms, 64 k-points, bands at 4 k-points): 7.0 min on 16 vCPUs (Intel Xeon)."]}}